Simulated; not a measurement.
{"material": "WN on Ge(001)", "family": "metallic compounds on silicon and germanium", "design": {"semiconductor": "Ge", "face": "(001)", "contact": "WN"}, "name": "WN on Ge(001)", "semiconductor": "Ge", "semiconductor_face": "(001)", "contact": "WN", "contact_structure": "WC type", "contact_space_group": "P-6m2", "spin": "none, so any magnetic order is left out", "terminating_element": null, "segregated_element": null, "method": "Periodic cells of alternating semiconductor and contact, each with two interfaces and its own orientation of the contact, which takes the strain. The learned potential PET-MAD chose each cell's endings and arrangement. Our DFT code then relaxed all but the semiconductor's middle in r²SCAN (PAW, 480 eV). A barrier joins r²SCAN's Fermi level to the bulk's HSE06 band edges through the electrostatic potential in that middle, with spin–orbit coupling in the valence edge. It and the interface energy are means of the cell's two interfaces. The interface energy is against the bulk semiconductor and the strained contact, whose strain energy is the learned potential's, at the chemical potentials given, which are in the middle of any range that is left free, and against the pure element for any added atoms. That with no reservoir has each cell at the potentials that favour it least, of those that the two crystals allow. A relaxation has settled once its forces are under 0.12 eV/Å and the next step promises under 0.03 eV, or once they are under 0.35 eV/Å and two steps have gained under 0.03 eV.", "check_against_measurements": {"summary": "This method failed its comparison with measurements on such contacts. Against published barriers of 12 compound contacts on Si and Ge, half of them sputtered nitrides and most with one reading, it was 0.30 eV off (root mean square). The difference between two contacts was 0.36 eV off, which is worse than the 0.26 eV of predicting none, and had the right sign in only 7 of 18 pairs that differ by 0.2 eV or more. Three of the nitrides, including the worst miss, had an amorphous layer at the interface, which the calculation lacks, but it fails without them too. SiGe and interface energies are unchecked. So these values are this method's, and aren't known to be a real contact's.", "properties": {}}, "known_limit": "In the comparison with measurements, six of the seven contacts on Ge whose electron barriers were calculated under 0.35 eV measure 0.49 to 0.60 eV. So a low calculated electron barrier on Ge, or a high one for holes, is probably not a real contact's.", "notes": ["every interface is clean and at 0 K; the search lets the outer 3 to 4 Å of each crystal mix, which for a reactive metal can take up most or all of the contact, as that may be only 11 Å thick", "the search is short and can miss the lowest arrangement, and the barriers have no image lowering or band bending", "the k-mesh is shifted to leave out the zone's centre, so states at a band's very edge aren't sampled; a negative barrier means that the Fermi level lies in the band, and its size is rough", "VASP supplied the band edges' small steps from the k-mesh to the true extrema, and the spin–orbit shift"], "caution": "Some of these results are doubtful; see the notes after them.", "electron_barrier_eV": 0.55, "hole_barrier_eV": 0.1, "hse06_band_gap_eV": 0.65, "interface_energy_J_per_m2": -0.3, "interface_energy_with_no_reservoir_J_per_m2": -0.16, "values_are": "means over the cells", "cells_without_a_result": 0, "barrier_standard_error_eV": 0.12, "barrier_standard_error_is": "from these cells' scatter", "chemical_potentials_against_the_elements_eV": {"Ge": 0.0, "W": -0.16, "N": -0.16}, "cells": [{"contact_face": "(0001)", "contact_strains_percent": [-0.4, -4.2], "area_angstrom2": 80.5, "formula": "Ge85N60W48", "electron_barrier_eV": 0.67, "hole_barrier_eV": -0.02, "interface_energy_J_per_m2": -0.72, "k_mesh": [6, 2, 1], "largest_force_eV_per_angstrom": 0.108, "relaxation_settled": true, "thickest_mixed_layer_angstrom": 0.0, "contact_atoms": 108, "contact_atoms_over_3.6_angstrom_from_the_semiconductors": 68, "structure_from_the_learned_potential": {"lattice_angstrom": [[4.013, 4.013, 0.0], [-12.04, 8.027, 0.0], [-4.685, 3.349, 37.434]], "species": ["N", "N", "N", "N", "N", "N", "N", "N", "N", "N", "N", "N", "W", "W", "W", "W", "W", "W", "W", "W", "W", "W", "W", "W", "N", "N", "N", "N", "N", "N", "N", "N", "N", "N", "N", "N", "Ge", "Ge", "Ge", "Ge", "Ge", "Ge", "Ge", "Ge", "Ge", "Ge", "Ge", "Ge", "Ge", "Ge", "Ge", "Ge", "Ge", "Ge", "Ge", "Ge", "Ge", "Ge", "Ge", "Ge", "Ge", "Ge", "Ge", "Ge", "Ge", "Ge", "Ge", "Ge", "Ge", "Ge", "Ge", "Ge", "Ge", "Ge", "Ge", "Ge", "Ge", "Ge", "Ge", "Ge", "Ge", "Ge", "Ge", "Ge", "Ge", "Ge", "Ge", "Ge", "Ge", "Ge", "Ge", "Ge", "Ge", "Ge", "Ge", "Ge", "Ge", "Ge", "Ge", "Ge", "Ge", "Ge", "Ge", "Ge", "Ge", "Ge", "Ge", "Ge", "Ge", "Ge", "Ge", "Ge", "Ge", "Ge", "Ge", "Ge", "Ge", "Ge", "Ge", "Ge", "Ge", "N", "N", "N", "N", "N", "N", "N", "N", "N", "N", "N", "N", "W", "W", "W", "W", "W", "W", "W", "W", "W", "W", "W", "W", "N", "N", "N", "N", "N", "N", "N", "N", "N", "N", "N", "N", "W", "W", "W", "W", "W", "W", "W", "W", "W", "W", "W", "W", "N", "N", "N", "N", "N", "N", "N", "N", "N", "N", "N", "N", "W", "W", "W", "W", "W", "W", "W", "W", "W", "W", "W", "W"], "cartesian_positions_angstrom": [[1.201, 5.462, -15.861], [-1.51, 6.14, -15.849], [1.87, 2.81, -15.824], [-3.492, 4.162, -15.828], [-6.161, 4.807, -15.814], [-6.824, 7.504, -15.807], [-0.139, 0.808, -15.808], [-9.497, 8.151, -15.798], [-0.83, 3.479, -15.804], [-4.828, 9.502, -15.772], [-7.492, 10.172, -15.772], [-4.167, 6.821, -15.776], [0.064, 6.591, -14.478], [-7.254, 5.945, -14.348], [-10.601, 9.294, -14.351], [-8.628, 11.302, -14.338], [-1.275, 1.938, -14.349], [-2.596, 7.268, -14.335], [0.727, 3.915, -14.333], [-5.276, 7.942, -14.298], [-7.947, 8.604, -14.294], [-4.616, 5.23, -14.298], [-1.941, 4.578, -14.298], [-5.933, 10.635, -14.267], [1.874, 2.816, -13.141], [-1.414, 6.149, -13.143], [-6.167, 4.794, -13.116], [-6.814, 7.478, -13.103], [-0.815, 3.457, -13.115], [-9.506, 8.177, -13.094], [1.132, 5.504, -13.128], [-0.127, 0.861, -13.09], [-4.139, 6.774, -13.048], [-4.747, 9.509, -13.024], [-3.52, 4.03, -13.055], [-7.535, 10.191, -13.012], [0.158, 6.526, -11.718], [-4.153, 9.372, -11.202], [0.023, 0.982, -11.209], [-7.891, 10.5, -11.162], [-4.041, 6.867, -11.166], [-1.902, 6.159, -10.089], [-10.019, 9.937, -10.066], [-1.944, 1.998, -10.067], [-6.085, 6.074, -10.022], [-6.0, 9.993, -9.748], [-1.931, 4.064, -8.665], [1.902, 3.984, -8.628], [-5.944, 4.067, -8.56], [-9.951, 8.05, -8.465], [-6.112, 7.966, -8.436], [3.971, 4.015, -7.181], [-3.935, 4.039, -7.158], [-3.991, 8.01, -7.14], [-0.019, 4.022, -7.116], [-8.04, 8.024, -6.969], [-0.015, 1.996, -5.706], [-8.032, 5.973, -5.658], [-8.028, 10.083, -5.667], [0.01, 6.042, -5.704], [-3.995, 6.02, -5.692], [-6.02, 10.033, -4.257], [-2.007, 6.02, -4.257], [-6.02, 6.02, -4.257], [2.007, 2.007, -4.257], [-2.007, 2.007, -4.257], [-10.033, 8.027, -2.838], [-2.007, 8.027, -2.838], [-6.02, 8.027, -2.838], [2.007, 4.013, -2.838], [-2.007, 4.013, -2.838], [-4.013, 8.027, -1.419], [0.0, 4.013, -1.419], [-4.013, 4.013, -1.419], [-8.027, 8.027, -1.419], [4.013, 4.013, -1.419], [-8.027, 6.02, 0.0], [0.0, 6.02, 0.0], [-4.013, 6.02, 0.0], [-8.027, 10.033, 0.0], [0.0, 2.007, 0.0], [-2.007, 6.02, 1.419], [2.007, 2.007, 1.419], [-2.007, 2.007, 1.419], [-6.02, 6.02, 1.419], [-6.02, 10.033, 1.419], [-2.007, 8.027, 2.838], [2.007, 4.013, 2.838], [-2.007, 4.013, 2.838], [-6.02, 8.027, 2.838], [-10.033, 8.027, 2.838], [0.0, 4.013, 4.257], [-8.027, 8.027, 4.257], [4.013, 4.013, 4.257], [-4.013, 4.013, 4.257], [-4.013, 8.027, 4.257], [-0.051, 6.022, 5.667], [-8.027, 10.015, 5.693], [0.047, 2.013, 5.659], [-4.002, 6.036, 5.706], [-8.051, 6.011, 5.704], [-2.005, 2.024, 6.969], [-6.03, 6.043, 7.113], [-10.017, 10.012, 7.141], [-6.048, 9.957, 7.161], [-2.01, 6.065, 7.182], [2.066, 4.108, 8.434], [-2.031, 3.935, 8.467], [-10.087, 7.952, 8.566], [-5.99, 4.122, 8.626], [-6.07, 7.952, 8.665], [0.039, 3.995, 9.749], [-0.058, 0.065, 10.024], [-4.004, 7.971, 10.066], [-3.921, 3.997, 10.068], [-8.165, 7.922, 10.094], [-0.474, 5.883, 11.162], [-8.877, 10.06, 11.169], [-2.993, 5.999, 11.204], [0.659, 2.147, 11.2], [-8.533, 5.863, 11.717], [-0.157, 5.533, 13.014], [-6.038, 9.547, 13.056], [0.524, 2.747, 13.026], [-8.782, 10.164, 13.051], [-2.868, 6.154, 13.088], [-3.499, 8.909, 13.127], [-2.156, 3.492, 13.095], [-5.462, 6.84, 13.113], [2.557, 4.813, 13.105], [-10.814, 8.181, 13.116], [-8.156, 7.44, 13.143], [-4.822, 4.151, 13.139], [-0.604, 3.932, 14.267], [-6.586, 7.966, 14.297], [-7.24, 10.64, 14.301], [-2.586, 1.932, 14.298], [2.089, 3.274, 14.302], [-5.923, 5.298, 14.333], [-9.277, 8.621, 14.337], [-3.946, 7.3, 14.348], [-1.271, 6.626, 14.339], [-3.276, 4.587, 14.351], [0.074, 1.24, 14.35], [-8.6, 5.961, 14.479], [-8.832, 10.189, 15.78], [-0.142, 5.487, 15.776], [0.528, 2.823, 15.775], [-5.489, 6.85, 15.806], [-2.135, 3.48, 15.802], [-2.818, 6.161, 15.809], [2.527, 4.819, 15.813], [-10.831, 8.17, 15.821], [-6.171, 9.512, 15.83], [-4.819, 4.151, 15.828], [-8.151, 7.532, 15.853], [-3.461, 8.833, 15.862], [-1.262, 6.604, 17.252], [-2.615, 1.937, 17.245], [-3.26, 4.61, 17.256], [-0.586, 3.947, 17.232], [2.069, 3.268, 17.242], [-7.299, 10.639, 17.249], [-8.628, 5.956, 17.281], [0.076, 1.28, 17.254], [-9.296, 8.648, 17.262], [-6.605, 7.964, 17.258], [-3.945, 7.279, 17.264], [-5.93, 5.296, 17.259], [-4.819, 4.148, 18.71], [-2.144, 3.482, 18.719], [-2.812, 6.157, 18.726], [-0.141, 5.492, 18.719], [2.528, 4.828, 18.709], [-10.853, 8.177, 18.72], [-8.18, 7.508, 18.718], [0.524, 2.823, 18.731], [-8.85, 10.188, 18.718], [-6.17, 9.517, 18.719], [-3.486, 8.836, 18.718], [-5.496, 6.832, 18.717], [-1.255, 6.615, 20.184], [-2.612, 1.926, 20.204], [-3.273, 4.599, 20.178], [-0.6, 3.954, 20.192], [2.084, 3.283, 20.195], [-7.313, 10.634, 20.174], [-8.632, 5.953, 20.154], [0.057, 1.264, 20.184], [-9.303, 8.639, 20.188], [-6.628, 7.945, 20.178], [-3.961, 7.269, 20.176], [-5.943, 5.283, 20.17]]}, "structure_relaxed_in_r2scan": {"lattice_angstrom": [[4.013, 4.013, 0.0], [-12.04, 8.027, 0.0], [-4.689, 3.37, 37.378]], "species": ["N", "N", "N", "N", "N", "N", "N", "N", "N", "N", "N", "N", "W", "W", "W", "W", "W", "W", "W", "W", "W", "W", "W", "W", "N", "N", "N", "N", "N", "N", "N", "N", "N", "N", "N", "N", "Ge", "Ge", "Ge", "Ge", "Ge", "Ge", "Ge", "Ge", "Ge", "Ge", "Ge", "Ge", "Ge", "Ge", "Ge", "Ge", "Ge", "Ge", "Ge", "Ge", "Ge", "Ge", "Ge", "Ge", "Ge", "Ge", "Ge", "Ge", "Ge", "Ge", "Ge", "Ge", "Ge", "Ge", "Ge", "Ge", "Ge", "Ge", "Ge", "Ge", "Ge", "Ge", "Ge", "Ge", "Ge", "Ge", "Ge", "Ge", "Ge", "Ge", "Ge", "Ge", "Ge", "Ge", "Ge", "Ge", "Ge", "Ge", "Ge", "Ge", "Ge", "Ge", "Ge", "Ge", "Ge", "Ge", "Ge", "Ge", "Ge", "Ge", "Ge", "Ge", "Ge", "Ge", "Ge", "Ge", "Ge", "Ge", "Ge", "Ge", "Ge", "Ge", "Ge", "Ge", "Ge", "N", "N", "N", "N", "N", "N", "N", "N", "N", "N", "N", "N", "W", "W", "W", "W", "W", "W", "W", "W", "W", "W", "W", "W", "N", "N", "N", "N", "N", "N", "N", "N", "N", "N", "N", "N", "W", "W", "W", "W", "W", "W", "W", "W", "W", "W", "W", "W", "N", "N", "N", "N", "N", "N", "N", "N", "N", "N", "N", "N", "W", "W", "W", "W", "W", "W", "W", "W", "W", "W", "W", "W"], "cartesian_positions_angstrom": [[1.203, 5.452, -15.798], [-1.516, 6.132, -15.808], [1.867, 2.799, -15.762], [-3.492, 4.153, -15.769], [-6.155, 4.807, -15.737], [-6.824, 7.497, -15.723], [-0.133, 0.8, -15.747], [-9.491, 8.142, -15.708], [-0.83, 3.473, -15.742], [-4.82, 9.492, -15.707], [-7.483, 10.156, -15.692], [-4.162, 6.81, -15.702], [0.062, 6.577, -14.442], [-7.248, 5.93, -14.284], [-10.603, 9.281, -14.292], [-8.629, 11.288, -14.291], [-1.272, 1.925, -14.303], [-2.584, 7.253, -14.296], [0.73, 3.903, -14.294], [-5.271, 7.929, -14.248], [-7.944, 8.594, -14.231], [-4.613, 5.22, -14.248], [-1.935, 4.565, -14.264], [-5.926, 10.622, -14.213], [1.862, 2.816, -13.097], [-1.416, 6.132, -13.11], [-6.155, 4.78, -13.064], [-6.81, 7.473, -13.05], [-0.821, 3.454, -13.073], [-9.512, 8.169, -13.039], [1.129, 5.488, -13.086], [-0.14, 0.844, -13.038], [-4.128, 6.774, -13.006], [-4.755, 9.486, -12.967], [-3.514, 4.017, -13.003], [-7.537, 10.186, -12.957], [0.184, 6.506, -11.668], [-4.185, 9.332, -11.14], [0.006, 0.965, -11.153], [-7.903, 10.519, -11.113], [-4.043, 6.856, -11.12], [-1.892, 6.17, -10.073], [-10.031, 9.927, -10.073], [-1.949, 1.999, -10.031], [-6.102, 6.058, -10.04], [-6.019, 9.996, -9.722], [-1.923, 4.069, -8.648], [1.895, 3.969, -8.612], [-5.957, 4.075, -8.54], [-9.956, 8.056, -8.449], [-6.126, 7.951, -8.434], [3.973, 4.015, -7.18], [-3.943, 4.045, -7.157], [-4.007, 8.009, -7.138], [-0.014, 4.024, -7.102], [-8.044, 8.021, -6.96], [-0.018, 1.995, -5.705], [-8.034, 5.974, -5.656], [-8.031, 10.078, -5.666], [0.013, 6.046, -5.701], [-3.994, 6.022, -5.694], [-6.02, 10.033, -4.257], [-2.007, 6.02, -4.257], [-6.02, 6.02, -4.257], [2.007, 2.007, -4.257], [-2.007, 2.007, -4.257], [-10.033, 8.027, -2.838], [-2.007, 8.027, -2.838], [-6.02, 8.027, -2.838], [2.007, 4.013, -2.838], [-2.007, 4.013, -2.838], [-4.013, 8.027, -1.419], [0.0, 4.013, -1.419], [-4.013, 4.013, -1.419], [-8.027, 8.027, -1.419], [4.013, 4.013, -1.419], [-8.027, 6.02, 0.0], [0.0, 6.02, 0.0], [-4.013, 6.02, 0.0], [-8.027, 10.033, 0.0], [0.0, 2.007, 0.0], [-2.007, 6.02, 1.419], [2.007, 2.007, 1.419], [-2.007, 2.007, 1.419], [-6.02, 6.02, 1.419], [-6.02, 10.033, 1.419], [-2.007, 8.027, 2.838], [2.007, 4.013, 2.838], [-2.007, 4.013, 2.838], [-6.02, 8.027, 2.838], [-10.033, 8.027, 2.838], [0.0, 4.013, 4.257], [-8.027, 8.027, 4.257], [4.013, 4.013, 4.257], [-4.013, 4.013, 4.257], [-4.013, 8.027, 4.257], [-0.05, 6.025, 5.667], [-8.032, 10.015, 5.694], [0.041, 2.014, 5.658], [-4.006, 6.038, 5.705], [-8.057, 6.007, 5.702], [-2.006, 2.027, 6.963], [-6.036, 6.037, 7.105], [-10.021, 10.031, 7.141], [-6.057, 9.966, 7.16], [-2.015, 6.062, 7.181], [2.073, 4.123, 8.436], [-2.044, 3.94, 8.452], [-10.104, 7.968, 8.544], [-5.985, 4.127, 8.615], [-6.086, 7.946, 8.65], [0.028, 4.018, 9.728], [-0.048, 0.086, 10.046], [-4.017, 7.975, 10.035], [-3.916, 4.016, 10.077], [-8.188, 7.918, 10.08], [-0.5, 5.903, 11.12], [-8.877, 10.069, 11.13], [-2.987, 6.021, 11.161], [0.686, 2.184, 11.149], [-8.528, 5.843, 11.673], [-0.172, 5.54, 12.965], [-6.042, 9.544, 13.012], [0.529, 2.757, 12.976], [-8.799, 10.158, 13.016], [-2.869, 6.168, 13.046], [-3.5, 8.916, 13.094], [-2.169, 3.502, 13.049], [-5.479, 6.852, 13.082], [2.542, 4.813, 13.061], [-10.819, 8.172, 13.076], [-8.159, 7.447, 13.12], [-4.842, 4.169, 13.106], [-0.608, 3.93, 14.222], [-6.591, 7.966, 14.273], [-7.246, 10.644, 14.257], [-2.594, 1.934, 14.24], [2.085, 3.275, 14.258], [-5.93, 5.301, 14.304], [-9.279, 8.614, 14.308], [-3.951, 7.302, 14.311], [-1.275, 6.633, 14.299], [-3.281, 4.592, 14.303], [0.071, 1.238, 14.297], [-8.602, 5.969, 14.45], [-8.835, 10.194, 15.715], [-0.143, 5.488, 15.699], [0.521, 2.823, 15.714], [-5.498, 6.862, 15.747], [-2.14, 3.482, 15.721], [-2.827, 6.163, 15.755], [2.514, 4.827, 15.734], [-10.844, 8.174, 15.748], [-6.181, 9.52, 15.777], [-4.829, 4.162, 15.772], [-8.159, 7.544, 15.82], [-3.463, 8.845, 15.811], [-1.239, 6.587, 17.218], [-2.607, 1.931, 17.195], [-3.24, 4.583, 17.215], [-0.582, 3.938, 17.193], [2.083, 3.26, 17.199], [-7.298, 10.641, 17.202], [-8.614, 5.949, 17.253], [0.086, 1.268, 17.214], [-9.294, 8.654, 17.235], [-6.587, 7.944, 17.232], [-3.947, 7.273, 17.224], [-5.914, 5.285, 17.232], [-4.797, 4.135, 18.694], [-2.12, 3.46, 18.69], [-2.802, 6.132, 18.69], [-0.129, 5.484, 18.696], [2.535, 4.822, 18.678], [-10.855, 8.181, 18.695], [-8.176, 7.511, 18.707], [0.523, 2.814, 18.71], [-8.849, 10.192, 18.692], [-6.174, 9.509, 18.681], [-3.477, 8.828, 18.691], [-5.469, 6.813, 18.698], [-1.239, 6.593, 20.172], [-2.591, 1.935, 20.192], [-3.242, 4.576, 20.17], [-0.589, 3.946, 20.193], [2.091, 3.265, 20.185], [-7.309, 10.64, 20.153], [-8.622, 5.933, 20.132], [0.071, 1.254, 20.182], [-9.296, 8.648, 20.184], [-6.609, 7.935, 20.159], [-3.936, 7.262, 20.159], [-5.931, 5.29, 20.162]]}}, {"contact_face": "(10-10)", "contact_strains_percent": [-0.4, -1.9], "area_angstrom2": 64.4, "formula": "Ge72N48W43", "electron_barrier_eV": 0.43, "hole_barrier_eV": 0.23, "interface_energy_J_per_m2": 0.11, "rough_electron_barriers_at_the_semiconductors_upper_and_lower_faces_from_the_field_in_its_middle_eV": [0.62, 0.23], "k_mesh": [4, 4, 1], "largest_force_eV_per_angstrom": 0.109, "relaxation_settled": true, "thickest_mixed_layer_angstrom": 0.0, "contact_atoms": 91, "contact_atoms_over_3.6_angstrom_from_the_semiconductors": 69, "structure_from_the_learned_potential": {"lattice_angstrom": [[8.027, 0.0, 0.0], [0.0, 8.027, 0.0], [-3.02, -3.05, 41.01]], "species": ["N", "N", "N", "N", "N", "N", "N", "N", "W", "W", "W", "W", "W", "W", "N", "N", "N", "N", "N", "N", "N", "N", "Ge", "Ge", "Ge", "Ge", "Ge", "Ge", "Ge", "Ge", "Ge", "Ge", "Ge", "Ge", "Ge", "Ge", "Ge", "Ge", "Ge", "Ge", "Ge", "Ge", "Ge", "Ge", "Ge", "Ge", "Ge", "Ge", "Ge", "Ge", "Ge", "Ge", "Ge", "Ge", "Ge", "Ge", "Ge", "Ge", "Ge", "Ge", "Ge", "Ge", "Ge", "Ge", "Ge", "Ge", "Ge", "Ge", "Ge", "Ge", "Ge", "Ge", "Ge", "Ge", "Ge", "Ge", "Ge", "Ge", "Ge", "Ge", "Ge", "Ge", "Ge", "Ge", "Ge", "Ge", "Ge", "Ge", "Ge", "Ge", "Ge", "Ge", "Ge", "Ge", "W", "W", "W", "W", "W", "N", "N", "N", "N", "N", "N", "N", "N", "W", "W", "W", "W", "W", "W", "W", "W", "N", "N", "N", "N", "N", "N", "N", "N", "W", "W", "W", "W", "W", "W", "W", "W", "N", "N", "N", "N", "N", "N", "N", "N", "W", "W", "W", "W", "W", "W", "W", "W", "N", "N", "N", "N", "N", "N", "N", "N", "W", "W", "W", "W", "W", "W", "W", "W"], "cartesian_positions_angstrom": [[7.087, 5.073, -16.977], [4.974, 2.968, -16.974], [7.072, 1.068, -16.965], [4.99, 6.972, -16.962], [3.001, 5.006, -16.956], [1.034, 3.034, -16.956], [1.01, 7.057, -16.936], [3.024, 0.983, -16.936], [7.964, 6.007, -15.284], [4.095, 2.035, -15.283], [2.019, 4.02, -15.279], [2.017, 8.034, -15.229], [7.691, 2.011, -15.185], [4.367, 6.027, -15.186], [5.999, 2.037, -14.626], [6.062, 6.007, -14.626], [2.11, 2.005, -14.581], [1.926, 6.03, -14.582], [0.052, 8.025, -14.518], [3.983, 8.04, -14.518], [3.936, 4.044, -14.497], [0.103, 3.993, -14.496], [7.338, 8.008, -12.745], [4.718, 0.027, -12.744], [3.366, 4.026, -12.65], [0.667, 4.011, -12.649], [8.047, 1.963, -11.409], [4.013, 6.075, -11.408], [8.034, 6.045, -11.397], [4.028, 1.992, -11.398], [6.021, 5.94, -9.977], [6.038, 2.1, -9.978], [2.02, 1.914, -9.966], [2.013, 6.127, -9.965], [2.014, 4.02, -8.61], [6.027, 8.033, -8.603], [6.027, 4.02, -8.474], [2.012, 8.034, -8.45], [3.988, 4.015, -7.113], [0.037, 4.019, -7.113], [4.055, 0.003, -7.104], [7.996, 0.004, -7.102], [4.015, 6.02, -5.683], [4.014, 2.01, -5.682], [0.0, 6.023, -5.682], [0.0, 2.013, -5.683], [6.02, 2.007, -4.257], [6.02, 6.02, -4.257], [2.007, 2.007, -4.257], [2.007, 6.02, -4.257], [6.02, 4.013, -2.838], [6.02, 8.027, -2.838], [2.007, 4.013, -2.838], [2.007, 8.027, -2.838], [0.0, 0.0, -1.419], [0.0, 4.013, -1.419], [4.013, 0.0, -1.419], [4.013, 4.013, -1.419], [0.0, 2.007, 0.0], [0.0, 6.02, 0.0], [4.013, 2.007, 0.0], [4.013, 6.02, 0.0], [2.007, 6.02, 1.419], [2.007, 2.007, 1.419], [6.02, 6.02, 1.419], [6.02, 2.007, 1.419], [2.007, 8.027, 2.838], [2.007, 4.013, 2.838], [6.02, 8.027, 2.838], [6.02, 4.013, 2.838], [4.013, 4.013, 4.257], [4.013, 0.0, 4.257], [8.027, 4.013, 4.257], [8.027, 0.0, 4.257], [4.041, 6.028, 5.678], [4.007, 2.0, 5.692], [7.99, 6.012, 5.677], [8.026, 2.011, 5.692], [2.001, 6.02, 7.02], [2.002, 2.0, 7.128], [6.015, 2.001, 7.129], [6.015, 6.016, 7.18], [2.101, 4.068, 8.475], [1.899, 7.963, 8.486], [6.032, 3.973, 8.605], [5.996, 0.028, 8.609], [0.108, 4.118, 9.883], [3.895, 7.902, 9.893], [4.019, 3.992, 10.055], [8.003, 8.028, 10.066], [3.374, 1.879, 11.238], [0.606, 2.125, 11.251], [4.015, 6.025, 11.526], [-0.005, 5.982, 11.525], [2.006, 6.006, 13.392], [6.021, 6.001, 13.419], [8.004, 3.951, 13.443], [4.032, 0.024, 13.442], [2.009, 1.99, 13.469], [1.964, 3.977, 14.154], [2.048, 8.028, 14.158], [5.957, 7.911, 14.214], [6.085, 4.09, 14.214], [4.042, 6.059, 14.264], [7.997, 5.944, 14.265], [3.93, 1.918, 14.304], [0.088, 2.057, 14.307], [7.026, 0.967, 15.69], [5.017, 3.01, 15.687], [3.017, 4.978, 15.749], [0.997, 7.025, 15.753], [5.018, 7.014, 15.839], [7.026, 4.988, 15.842], [3.01, 0.964, 15.848], [1.009, 3.013, 15.85], [0.988, 4.986, 16.659], [7.0, 2.967, 16.616], [0.993, 0.976, 16.638], [7.04, 7.015, 16.636], [5.002, 4.985, 16.636], [3.026, 3.001, 16.636], [5.042, 1.009, 16.617], [3.03, 7.016, 16.659], [6.024, 5.997, 18.315], [4.019, 3.991, 18.268], [6.026, 1.985, 18.238], [4.021, 8.011, 18.312], [2.011, 5.997, 18.242], [-0.004, 3.988, 18.312], [2.011, 1.983, 18.322], [-0.003, 8.01, 18.266], [0.003, 5.996, 19.127], [6.02, 3.984, 19.123], [-0.006, 1.979, 19.118], [6.026, 8.01, 19.115], [4.016, 5.996, 19.122], [2.01, 3.991, 19.12], [4.031, 1.993, 19.118], [2.0, 7.991, 19.118], [5.009, 7.012, 20.798], [3.011, 4.992, 20.746], [5.007, 2.998, 20.763], [3.012, 0.977, 20.776], [1.017, 6.985, 20.764], [7.024, 4.992, 20.802], [1.014, 2.971, 20.796], [7.023, 0.981, 20.741], [7.031, 7.002, 21.607], [5.014, 4.999, 21.611], [7.018, 2.975, 21.608], [5.02, 0.988, 21.603], [3.013, 6.995, 21.604], [1.01, 4.98, 21.609], [3.01, 2.981, 21.602], [1.002, 0.964, 21.602], [4.016, 7.998, 23.286], [2.007, 5.984, 23.256], [4.013, 3.985, 23.254], [2.006, 1.972, 23.283], [-0.005, 7.99, 23.246], [6.035, 5.993, 23.276], [-0.011, 3.975, 23.277], [6.027, 1.98, 23.25]]}, "structure_relaxed_in_r2scan": {"lattice_angstrom": [[8.027, 0.0, 0.0], [0.0, 8.027, 0.0], [-3.024, -3.033, 40.979]], "species": ["N", "N", "N", "N", "N", "N", "N", "N", "W", "W", "W", "W", "W", "W", "N", "N", "N", "N", "N", "N", "N", "N", "Ge", "Ge", "Ge", "Ge", "Ge", "Ge", "Ge", "Ge", "Ge", "Ge", "Ge", "Ge", "Ge", "Ge", "Ge", "Ge", "Ge", "Ge", "Ge", "Ge", "Ge", "Ge", "Ge", "Ge", "Ge", "Ge", "Ge", "Ge", "Ge", "Ge", "Ge", "Ge", "Ge", "Ge", "Ge", "Ge", "Ge", "Ge", "Ge", "Ge", "Ge", "Ge", "Ge", "Ge", "Ge", "Ge", "Ge", "Ge", "Ge", "Ge", "Ge", "Ge", "Ge", "Ge", "Ge", "Ge", "Ge", "Ge", "Ge", "Ge", "Ge", "Ge", "Ge", "Ge", "Ge", "Ge", "Ge", "Ge", "Ge", "Ge", "Ge", "Ge", "W", "W", "W", "W", "W", "N", "N", "N", "N", "N", "N", "N", "N", "W", "W", "W", "W", "W", "W", "W", "W", "N", "N", "N", "N", "N", "N", "N", "N", "W", "W", "W", "W", "W", "W", "W", "W", "N", "N", "N", "N", "N", "N", "N", "N", "W", "W", "W", "W", "W", "W", "W", "W", "N", "N", "N", "N", "N", "N", "N", "N", "W", "W", "W", "W", "W", "W", "W", "W"], "cartesian_positions_angstrom": [[7.089, 5.072, -16.916], [4.977, 2.973, -16.916], [7.077, 1.051, -16.91], [4.989, 6.991, -16.912], [2.996, 4.996, -16.92], [1.052, 3.047, -16.922], [1.011, 7.065, -16.91], [3.025, 0.974, -16.912], [7.97, 6.016, -15.271], [4.096, 2.022, -15.272], [2.018, 4.021, -15.259], [2.016, 8.036, -15.189], [7.691, 2.018, -15.165], [4.373, 6.02, -15.168], [5.995, 2.042, -14.605], [6.069, 5.998, -14.607], [2.091, 2.0, -14.551], [1.94, 6.042, -14.549], [0.05, 8.04, -14.511], [3.986, 8.026, -14.516], [3.922, 4.016, -14.483], [0.114, 4.023, -14.483], [7.326, 8.008, -12.754], [4.729, 0.027, -12.756], [3.353, 4.008, -12.645], [0.676, 4.027, -12.643], [8.032, 1.965, -11.433], [4.017, 6.071, -11.434], [8.039, 6.061, -11.402], [4.01, 1.973, -11.404], [6.02, 5.943, -9.979], [6.028, 2.09, -9.979], [2.002, 1.906, -9.97], [2.021, 6.126, -9.969], [2.01, 4.016, -8.63], [6.023, 8.029, -8.61], [6.022, 4.016, -8.482], [2.009, 8.029, -8.452], [3.981, 4.012, -7.125], [0.037, 4.018, -7.125], [4.053, 0.004, -7.108], [7.992, -0.0, -7.108], [4.014, 6.017, -5.689], [4.014, 2.011, -5.685], [0.0, 6.018, -5.686], [0.0, 2.012, -5.689], [6.02, 2.007, -4.257], [6.02, 6.02, -4.257], [2.007, 2.007, -4.257], [2.007, 6.02, -4.257], [6.02, 4.013, -2.838], [6.02, 8.027, -2.838], [2.007, 4.013, -2.838], [2.007, 8.027, -2.838], [0.0, 0.0, -1.419], [0.0, 4.013, -1.419], [4.013, 0.0, -1.419], [4.013, 4.013, -1.419], [0.0, 2.007, 0.0], [0.0, 6.02, 0.0], [4.013, 2.007, 0.0], [4.013, 6.02, 0.0], [2.007, 6.02, 1.419], [2.007, 2.007, 1.419], [6.02, 6.02, 1.419], [6.02, 2.007, 1.419], [2.007, 8.027, 2.838], [2.007, 4.013, 2.838], [6.02, 8.027, 2.838], [6.02, 4.013, 2.838], [4.013, 4.013, 4.257], [4.013, 0.0, 4.257], [8.027, 4.013, 4.257], [8.027, 0.0, 4.257], [4.045, 6.03, 5.674], [4.006, 2.0, 5.698], [7.995, 6.01, 5.674], [8.034, 2.01, 5.699], [2.007, 6.018, 7.018], [2.007, 2.002, 7.15], [6.02, 2.002, 7.128], [6.019, 6.017, 7.166], [2.094, 4.077, 8.493], [1.919, 7.956, 8.5], [6.022, 3.985, 8.591], [6.018, 0.019, 8.597], [0.087, 4.151, 9.887], [3.927, 7.878, 9.897], [4.021, 3.956, 10.066], [8.019, 8.067, 10.075], [3.389, 1.833, 11.254], [0.603, 2.173, 11.257], [3.98, 5.997, 11.532], [0.024, 6.016, 11.535], [2.006, 5.997, 13.374], [6.014, 6.0, 13.388], [8.021, 3.949, 13.426], [4.013, 0.025, 13.428], [2.006, 1.984, 13.442], [1.976, 3.962, 14.166], [2.036, 8.034, 14.172], [5.957, 7.914, 14.194], [6.07, 4.085, 14.191], [4.062, 6.062, 14.256], [7.972, 5.942, 14.252], [3.922, 1.916, 14.292], [0.09, 2.058, 14.287], [7.022, 0.972, 15.685], [5.012, 3.003, 15.677], [3.009, 4.995, 15.754], [1.003, 7.009, 15.759], [5.025, 7.019, 15.82], [7.012, 4.976, 15.815], [3.007, 0.965, 15.837], [1.0, 3.016, 15.828], [0.97, 4.974, 16.626], [7.009, 2.978, 16.596], [1.004, 0.981, 16.636], [7.027, 6.989, 16.614], [5.009, 5.005, 16.63], [3.016, 3.007, 16.641], [5.018, 0.997, 16.616], [3.031, 7.017, 16.641], [6.026, 6.015, 18.276], [4.011, 4.027, 18.282], [6.028, 1.992, 18.195], [3.99, 8.047, 18.321], [2.007, 5.97, 18.222], [-0.018, 3.976, 18.279], [2.034, 1.962, 18.319], [-0.025, 8.014, 18.238], [-0.015, 5.973, 19.126], [6.028, 4.015, 19.112], [-0.002, 1.984, 19.102], [6.026, 8.024, 19.1], [4.019, 6.038, 19.117], [1.994, 3.99, 19.106], [4.064, 2.041, 19.102], [1.957, 7.954, 19.097], [5.016, 7.032, 20.831], [3.009, 5.01, 20.727], [5.007, 3.003, 20.798], [3.005, 0.984, 20.705], [1.01, 6.981, 20.812], [7.018, 4.995, 20.82], [1.018, 2.975, 20.831], [7.024, 0.993, 20.735], [7.026, 7.022, 21.594], [5.014, 5.038, 21.598], [7.011, 2.972, 21.599], [5.026, 1.03, 21.604], [3.003, 7.014, 21.598], [1.009, 4.956, 21.609], [3.017, 2.989, 21.591], [1.0, 0.948, 21.593], [3.99, 8.03, 23.3], [2.021, 5.987, 23.259], [4.001, 4.013, 23.252], [2.033, 1.971, 23.3], [0.004, 8.006, 23.242], [6.024, 6.016, 23.264], [-0.006, 3.985, 23.262], [6.018, 1.996, 23.255]]}}], "notes_on_the_results": {"notes": ["at electron barriers under 0.28 eV the Fermi level is inside r²SCAN's own conduction band, whose electrons may hold the barrier up", "at hole barriers under 0.02 eV the Fermi level is inside r²SCAN's own valence band, whose holes may hold the barrier up", "a negative interface energy may mean that the two crystals gain by reacting, or may come from where a free chemical potential was put in its range. The barrier is that of the arrangements found, and another search could give a different one", "the search could add or remove atoms at the chemical potentials given, as if from a reservoir, and the interface energy includes what that gained; had the two crystals been their only source, with pure elements left over, the same cells would give −0.16 J/m², or less if those elements reacted in turn"]}, "run_times": ["structure search with the learned potential PET-MAD, 5 runs (154 to 193 atoms): 705 to 1,094 s each on 16 vCPUs (AMD EPYC).", "r²SCAN relaxation in our DFT code, 2 runs (163 to 193 atoms): 618 to 872 s each on 16 vCPUs (Intel Xeon).", "r²SCAN single point in our DFT code (193 atoms): 199 s on 60 vCPUs (AMD EPYC).", "r²SCAN single point in our DFT code (163 atoms): 489 s on 16 vCPUs (Intel Xeon)."]}